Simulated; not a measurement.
{"formula": "AgGa5S8", "space_group": "P-42m", "property": "spin–orbit splittings at the band edges", "method": {"name": "r²SCAN with spin–orbit coupling", "program": "dft", "known_error": "In our tests on 11 semiconductors with no atom heavier than tellurium, r²SCAN's split-off energies were typically 5% under the measured ones (in Carrier and Wei, arXiv:cond-mat/0403409), while its gaps are usually too narrow, and its spin splittings have had only one test against measurement (Sakano et al., arXiv:1205.3005)."}, "notes": ["The bands, and so the gap, were made self-consistent with spin–orbit coupling, with no atom moved.", "The remaining notes are on the crystal's structure and ground state.", "r²SCAN puts Cu's and Ag's filled d levels too high, so such a compound's gap is typically 0.6 to 1.1 eV too narrow, and can close."], "structure": {"cell": {"a": 5.202, "c": 11.288}, "sites": [["Ag", "1a", 0, 0, 0], ["Ga", "1b", 0.5, 0.5, 0.5], ["Ga", "4m", 0, 0.5, 0.2602], ["S", "4n", 0.2391, 0.2391, 0.3892], ["S", "4n", 0.2624, 0.2624, 0.854]], "relaxed_in": "r²SCAN", "starting_structure": "a calculated one, made by putting other elements into a structure from the Materials Project or the Crystallography Open Database and relaxing it with the learned potential PET-OMat"}, "values": {"r²SCAN_gap_without_the_coupling_eV": 1.66, "r²SCAN_gap_with_the_coupling_eV": 1.64, "valence_top_at": "A", "conduction_bottom_at": "Γ", "valence_spin_splitting_meV": 0, "valence_spin_splitting_coefficient_α_eV_Å": "under 0.05", "conduction_spin_splitting_meV": 0, "conduction_spin_splitting_coefficient_α_eV_Å": "under 0.05"}, "ground_state": {"method": "r²SCAN", "program": "dft", "energy_above_hull_meV_per_atom": 6, "magnetic_order": "none"}, "notes_on_the_results": {"notes": ["Without the coupling, neither edge is a threefold level that lies clear of the other bands, so no split-off energy is given.", "Spins at the valence edge: the band's two branches lie within 1 meV of each other. Near A they have no splitting that is linear in k, or one with a coefficient under 0.05 eV Å. The fit gives about 0.016, which is too small to be resolved here.", "Spins at the conduction edge: the band's two branches lie within 1 meV of each other. Near Γ they have no splitting that is linear in k, or one with a coefficient under 0.05 eV Å. The fit gives about 0.024, which is too small to be resolved here."]}, "run_times": {"this_property": ["r²SCAN+SOC single point with band energies (14 atoms, 32 k-points, with a search for the band edges over many further k-points): 54 s on 16 vCPUs (AMD EPYC)."]}}